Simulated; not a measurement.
{"formula": "Fe2Co", "space_group": "Cmcm", "property": "orbital make-up of the electronic states", "method": {"name": "r²SCAN, with Löwdin's projections of the states", "program": "our DFT code", "known_error": "In our tests on 61 crystals, our DFT code and VASP agreed within 0.05 eV on a centre and 1 point on a share nine times in ten, but another choice of orbitals often changes a share by 10 to 60% of itself, and typically moves a centre by 0.1 eV, or by 0.3 for an early metal's d and 0.7 for a metal's p."}, "notes": ["Our DFT code projects the states on free atoms' orbitals, made orthogonal by Löwdin's method, and our own script averages over energy, so counts and shares are approximate.", "A shell's centre is the mean energy of the middle 80% of its filled states, over all its element's atoms, and its marks are the means around their 10% and 90% points. Its count includes its share of the bonds, so a formally empty shell has one too.", "Energies are from the Fermi level, and states are counted down to −12 eV. A shell may have gaps between its marks, so its centre is a mean and needn't be a level. Weight in a distant band can pull a mark far out, and the centre too.", "Densities of states are of both spins, and are converged to about 5%, except beside narrow peaks and in dips. Those at the Fermi level are averaged over about 0.1 eV, so beside a steep edge they take in its tail.", "The rest of the states lies in shells that aren't named, such as most elements' outer s, or in no orbital, as between the atoms. Most metals' empty p shells aren't projected on, so their neighbours' counts and shares take in part of that weight.", "The remaining notes are on the crystal's structure and ground state.", "r²SCAN can give a metal moments that are too large, or that the real one lacks, and can choose the wrong order."], "values": {"filled_shells": {"Fe 3d": {"electrons_per_atom": 6.7, "centre_eV": -2.92, "lower_mark_eV": -5.0, "upper_mark_eV": -1.2}, "Co 3d": {"electrons_per_atom": 7.8, "centre_eV": -2.79, "lower_mark_eV": -4.9, "upper_mark_eV": -1.4}}, "states_at_the_fermi_level_per_eV_per_atom": 0.35, "mean_states_per_eV_per_atom_in_ranges_from_the_fermi_level": {"−1.5 to 0 eV": 0.81, "−0.3 to 0 eV": 0.29, "0 to 0.3 eV": 0.38, "0 to 1.5 eV": 0.76}, "shares_at_the_fermi_level_percent": {"Fe 3d": 62, "Co 3d": 14, "the rest": 24}, "states_at_the_fermi_level_per_eV_per_atom_of_its_element": {"Fe 3d": 0.32, "Co 3d": 0.14}}, "structure": {"cell": {"a": 2.832, "b": 12.143, "c": 4.01}, "sites": [["Fe", "4c", 0, 0.0824, 0.25], ["Fe", "4c", 0, 0.753, 0.25], ["Co", "4c", 0, 0.4173, 0.25]], "relaxed_in": "r²SCAN", "starting_structure": "a calculated one from the Alexandria database"}, "ground_state": {"method": "r²SCAN", "program": "our DFT code", "energy_above_hull_meV_per_atom": 0, "magnetic_order": "ferromagnetic"}, "notes_on_the_results": {"notes": ["Within 1.5 eV of the Fermi level the density of states, per eV and atom and averaged over about 0.1 eV, is highest (1.99) at the lower end of that range. Within 1.5 eV of the Fermi level it is lowest (0.28) at −0.15 eV."]}, "run_times": {"this_property": ["Our DFT code, r²SCAN single point with density of states (6 atoms, 1,521 k-points, 9,216-point k-mesh for the density of states, spin-polarised): 82 s on 16 vCPUs (Intel Xeon)."]}}